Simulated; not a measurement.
{"material": "Fm-3m YH₂(111) on P6₃/mmc PtSb(10-10)", "family": "joints between two conductors", "design": {"substrate": "PtSb", "film": "YH2", "fit": 1}, "method": "One abrupt interface between two stoichiometric slabs in vacuum, at 0 K, with the film strained to the substrate. Indices are on the axes of each space group's standard setting. Each crystal was relaxed beforehand in r²SCAN+rVV10 in VASP. The learned potential PET-MAD ranked its faces and endings, and with D3 chose the arrangement, and but for magnetic metals and some other magnets set the film's thinning and inner displacements and each slab's far face, which DFT holds as they are. r²SCAN+rVV10 in our DFT code (PAW, 480 eV, dipole correction) relaxed up to 6 Å on each side of the interface, and the same atoms of each slab alone, for up to three pairs of endings. The values are those of the pair with the highest work of separation less the cost of its two cuts, which is the potential's less what the bare slabs gain in DFT.", "check_against_measurements": {"summary": "The works were compared with published values for 30 pairs. The 6 pairs of solid elements, whose values rest on estimated surface energies, were 0.27 J/m² off (root mean square), but the 24 of a metal on a carbide, nitride or boride, mostly measured as liquid drops and then raised by 28% (the median by which the solid metals' calculated surface energies exceed their liquids' measured surface tensions), were 1.3 J/m² too high on average, and their differences hardly beat predicting none (1.15 against 1.26 J/m²). The work functions of 41 faces, nearly all of elements, were 0.31 eV off, and 0.11 eV too low on average. Works between other compounds, and the distance, are unchecked. About a fifth of the library was added after this comparison: most of its magnets, ordered alloys and semimetals, every crystal of over 24 atoms, and those with Pr, Nd or a noble gas.", "properties": {"work of separation": {"bar": "missed, with an error in a change of 1.18 J/m², against a bar of 0.45 and 1.44 for predicting no change", "least_change_taken_as_resolved": "1.45 J/m²"}, "contact potential": {"bar": "missed, with an error in a change of 0.41 eV, against a bar of 0.30 and 0.82 for predicting no change", "least_change_taken_as_resolved": "0.45 eV"}}}, "warnings": ["Nothing tests how far the two crystals would react in time, or whether this interface could be grown. Other faces, endings or oxygen contents can give very different values."], "caution": "Some of these results are doubtful; see the notes after them.", "substrate": {"formula": "PtSb", "space_group": "P6_3/mmc", "lattice_lengths_A": [4.16, 4.16, 5.52], "face": "(10-10)", "cells_in_the_ending": 1, "outer_planes_before_relaxing": "Sb, Pt₂ at 1.2 Å, Sb at 2.4 Å", "on_the_relaxed_bare_face": "each element's outermost atom lies at a depth of 0.0 Å for Sb and 1.2 Å for Pt", "bare_work_function_eV": 4.65}, "film": {"formula": "YH2", "space_group": "Fm-3m", "lattice_lengths_A": [5.192, 5.192, 5.192], "face": "(111)", "cells_in_the_ending": 1, "outer_planes_before_relaxing": "H, Y at 0.7 Å, H at 1.5 Å, H at 3.0 Å", "on_the_relaxed_bare_face": "each element's outermost atom lies at a depth of 0.0 Å for H and 1.0 Å for Y", "note": "The lattice lengths are the unstrained crystal's, and the bare levels the strained film's.", "bare_work_function_eV": 2.94}, "fit": "12 cells of YH₂(111) on 6 of PtSb(10-10), with [01-1] along [0001], in 137.8 Å² and 240 atoms; the film is strained by +0.2% and −1.9% in the plane and +0.3% along its normal", "values": {"work_of_separation_J_per_m2": 1.24, "shortest_distance_across_A": 2.84, "contact_potential_eV": -1.71}, "standard_errors": {}, "definitions": {"work_of_separation_J_per_m2": "The energy to part the interface into two relaxed slabs, with the film still strained.", "shortest_distance_across_A": "The shortest distance between an atom of the substrate and one of the film.", "contact_potential_eV": "The film's work function less the substrate's, on the bare faces that join."}, "search": ["the learned potential PET-MAD, with D3's dispersion, relaxed 32 placings, and has a work of separation of 1.53 J/m² for this one", "PtSb ends, before relaxing and in one cell of its face, in Sb, Pt₂ at 1.2 Å, Sb at 2.4 Å", "YH₂ ends, before relaxing and in one cell of its face, in H, Y at 0.7 Å, H at 1.5 Å, H at 3.0 Å"], "other_endings": [], "bonding": "shortest distance across 2.84 Å (H–Sb, the film's atom first); contacts within 1.17 times their covalent radii and 0.7 Å of both atoms' shortest: Y–Sb 10.9 per nm² at 2.90–3.55 Å, Y–Pt 7.3 per nm² at 3.21–3.79 Å", "structure": {"cell_A": [[0.0, 11.041, 0.0], [-12.48, 0.0, 0.0], [0.0, 0.0, 38.4]], "symbols": "Sb Pt Pt Sb Sb Pt Pt Sb Sb Pt Pt Sb Sb Pt Pt Sb Sb Pt Pt Sb Sb Pt Pt Sb Sb Pt Pt Sb Sb Pt Pt Sb Sb Pt Pt Sb Sb Pt Pt Sb Sb Pt Pt Sb Sb Pt Pt Sb Sb Pt Pt Sb Sb Pt Pt Sb Sb Pt Pt Sb Sb Pt Pt Sb Sb Pt Pt Sb Sb Pt Pt Sb Sb Pt Pt Sb Sb Pt Pt Sb Sb Pt Pt Sb Sb Pt Pt Sb Sb Pt Pt Sb Sb Pt Pt Sb H Y H H Y H H Y H H Y H H Y H H Y H H Y H H Y H H Y H H Y H H Y H H Y H H Y H H Y H H Y H H Y H H Y H H Y H H Y H H Y H H Y H H Y H H Y H H Y H H Y H H Y H H Y H H Y H H Y H H Y H H Y H H Y H H Y H H Y H H Y H H Y H H Y H H Y H H Y H H Y H H Y H H Y H H Y H H Y H H Y H H Y H H Y H H Y H", "substrate_atoms": 96, "positions_from_the_learned_potential_A": [[-8.32, 1.38, 6.59], [-6.25, 0.01, 7.8], [-6.24, 2.75, 7.8], [-4.16, 4.14, 8.85], [-6.24, 1.38, 10.13], [-4.16, 11.04, 11.29], [-4.16, 2.76, 11.29], [-6.24, 4.14, 12.48], [-8.32, 1.38, 13.68], [-6.25, 0.01, 14.86], [-6.26, 2.76, 14.88], [-4.16, 4.13, 15.97], [-6.29, 1.39, 17.28], [-8.3, 0.02, 18.46], [-8.29, 2.74, 18.58], [-6.17, 4.23, 19.4], [-8.32, 6.9, 6.59], [-6.25, 5.53, 7.8], [-6.24, 8.27, 7.8], [-4.16, 9.66, 8.85], [-6.24, 6.9, 10.13], [-4.16, 5.52, 11.29], [-4.16, 8.28, 11.29], [-6.24, 9.66, 12.48], [-8.32, 6.9, 13.68], [-6.25, 5.52, 14.85], [-6.25, 8.29, 14.85], [-4.16, 9.68, 15.98], [-6.26, 6.9, 17.24], [-8.32, 5.54, 18.41], [-8.32, 8.25, 18.4], [-6.22, 9.61, 19.4], [-4.16, 1.38, 6.59], [-2.09, 0.01, 7.8], [-2.08, 2.75, 7.8], [-0.0, 4.14, 8.85], [-2.08, 1.38, 10.13], [-0.0, 11.04, 11.29], [-0.0, 2.76, 11.29], [-2.08, 4.14, 12.48], [-4.16, 1.38, 13.68], [-2.07, 0.0, 14.86], [-2.07, 2.76, 14.86], [-12.47, 4.13, 16.06], [-2.07, 1.38, 17.27], [-4.2, 0.02, 18.33], [-4.2, 2.74, 18.33], [-2.15, 4.02, 19.37], [-4.16, 6.9, 6.59], [-2.09, 5.53, 7.8], [-2.08, 8.27, 7.8], [-0.0, 9.66, 8.85], [-2.08, 6.9, 10.13], [-0.0, 5.52, 11.29], [-0.0, 8.28, 11.29], [-2.08, 9.66, 12.48], [-4.16, 6.9, 13.68], [-2.06, 5.53, 14.86], [-2.06, 8.28, 14.87], [-12.47, 9.68, 16.07], [-2.04, 6.9, 17.27], [-4.14, 5.56, 18.3], [-4.16, 8.26, 18.3], [-2.15, 9.76, 19.39], [-12.48, 1.38, 6.59], [-10.41, 0.01, 7.8], [-10.4, 2.75, 7.8], [-8.32, 4.14, 8.85], [-10.4, 1.38, 10.13], [-8.32, 11.04, 11.29], [-8.32, 2.76, 11.29], [-10.4, 4.14, 12.48], [-12.48, 1.38, 13.68], [-10.4, 0.01, 14.89], [-10.39, 2.75, 14.91], [-8.33, 4.13, 16.06], [-10.37, 1.38, 17.36], [-0.01, 0.02, 18.47], [-12.47, 2.74, 18.44], [-10.38, 4.29, 19.51], [-12.48, 6.9, 6.59], [-10.41, 5.53, 7.8], [-10.4, 8.27, 7.8], [-8.32, 9.66, 8.85], [-10.4, 6.9, 10.13], [-8.32, 5.52, 11.29], [-8.32, 8.28, 11.29], [-10.4, 9.66, 12.48], [-12.48, 6.9, 13.68], [-10.4, 5.52, 14.87], [-10.41, 8.28, 14.87], [-8.33, 9.67, 16.02], [-10.41, 6.9, 17.28], [-12.48, 5.53, 18.42], [-12.48, 8.26, 18.45], [-10.35, 9.52, 19.48], [-2.64, 3.1, 31.81], [-1.6, 4.93, 30.87], [-0.58, 3.09, 30.18], [-1.61, 4.93, 28.68], [-0.59, 3.09, 27.9], [-2.68, 3.09, 27.14], [-0.6, 3.11, 25.66], [-2.69, 3.07, 24.91], [-1.68, 4.92, 24.24], [-2.68, 3.04, 22.67], [-1.63, 4.98, 22.06], [-0.63, 3.12, 21.7], [-8.88, 3.1, 31.81], [-7.84, 4.93, 30.87], [-6.82, 3.09, 30.18], [-7.85, 4.93, 28.68], [-6.83, 3.09, 27.9], [-8.92, 3.09, 27.14], [-6.82, 3.1, 25.62], [-8.9, 3.07, 24.9], [-7.88, 4.91, 24.06], [-8.93, 2.95, 22.6], [-7.94, 4.89, 21.78], [-6.88, 3.03, 22.08], [-12.0, 1.26, 31.81], [-10.96, 3.09, 30.87], [-9.94, 1.25, 30.18], [-10.97, 3.09, 28.68], [-9.95, 1.25, 27.9], [-12.04, 1.25, 27.14], [-9.94, 1.26, 25.65], [-12.08, 1.26, 24.96], [-11.02, 3.11, 24.24], [-12.13, 1.28, 22.71], [-11.05, 3.07, 22.07], [-10.11, 1.26, 21.32], [-2.64, 10.46, 31.81], [-1.6, 1.25, 30.87], [-0.58, 10.45, 30.18], [-1.61, 1.25, 28.68], [-0.59, 10.45, 27.9], [-2.68, 10.45, 27.14], [-0.6, 10.45, 25.66], [-2.69, 10.48, 24.91], [-1.66, 1.26, 24.05], [-2.68, 10.51, 22.68], [-1.63, 1.27, 21.56], [-0.65, 10.46, 21.76], [-5.76, 1.26, 31.81], [-4.72, 3.09, 30.87], [-3.7, 1.25, 30.18], [-4.73, 3.09, 28.68], [-3.71, 1.25, 27.9], [-5.8, 1.25, 27.14], [-3.74, 1.26, 25.64], [-5.81, 1.26, 24.88], [-4.79, 3.12, 24.07], [-5.74, 1.27, 22.59], [-4.74, 3.09, 21.82], [-3.73, 1.26, 21.38], [-8.88, 10.46, 31.81], [-7.84, 1.25, 30.87], [-6.82, 10.45, 30.18], [-7.85, 1.25, 28.68], [-6.83, 10.45, 27.9], [-8.92, 10.45, 27.14], [-6.82, 10.45, 25.61], [-8.9, 10.48, 24.9], [-7.87, 1.27, 24.01], [-8.95, 10.6, 22.61], [-7.93, 1.23, 21.52], [-6.89, 10.49, 22.3], [-12.0, 8.62, 31.81], [-10.96, 10.45, 30.87], [-9.94, 8.61, 30.18], [-10.97, 10.45, 28.68], [-9.95, 8.61, 27.9], [-12.04, 8.61, 27.14], [-9.92, 8.61, 25.62], [-12.04, 8.59, 24.95], [-11.02, 10.45, 24.27], [-12.07, 8.54, 22.69], [-11.07, 10.5, 22.1], [-9.99, 8.6, 22.58], [-2.64, 6.78, 31.81], [-1.6, 8.61, 30.87], [-0.58, 6.77, 30.18], [-1.61, 8.61, 28.68], [-0.59, 6.77, 27.9], [-2.68, 6.77, 27.14], [-0.61, 6.78, 25.66], [-2.72, 6.78, 24.94], [-1.67, 8.64, 24.22], [-2.74, 6.79, 22.69], [-1.64, 8.58, 22.02], [-0.64, 6.78, 21.39], [-5.76, 8.62, 31.81], [-4.72, 10.45, 30.87], [-3.7, 8.61, 30.18], [-4.73, 10.45, 28.68], [-3.71, 8.61, 27.9], [-5.8, 8.61, 27.14], [-3.73, 8.64, 25.64], [-5.8, 8.58, 24.87], [-4.79, 10.44, 24.1], [-5.82, 8.5, 22.59], [-4.73, 10.46, 21.87], [-3.74, 8.58, 21.63], [-8.88, 6.78, 31.81], [-7.84, 8.61, 30.87], [-6.82, 6.77, 30.18], [-7.85, 8.61, 28.68], [-6.83, 6.77, 27.9], [-8.92, 6.77, 27.14], [-6.85, 6.78, 25.61], [-8.93, 6.77, 24.85], [-7.89, 8.64, 24.05], [-8.83, 6.78, 22.54], [-7.93, 8.64, 21.78], [-6.92, 6.78, 21.27], [-12.0, 4.94, 31.81], [-10.96, 6.77, 30.87], [-9.94, 4.93, 30.18], [-10.97, 6.77, 28.68], [-9.95, 4.93, 27.9], [-12.04, 4.93, 27.14], [-9.92, 4.94, 25.62], [-12.04, 4.96, 24.95], [-11.02, 6.79, 24.05], [-12.06, 5.03, 22.7], [-11.01, 6.79, 21.73], [-9.99, 4.97, 22.65], [-5.76, 4.94, 31.81], [-4.72, 6.77, 30.87], [-3.7, 4.93, 30.18], [-4.73, 6.77, 28.68], [-3.71, 4.93, 27.9], [-5.8, 4.93, 27.14], [-3.73, 4.92, 25.64], [-5.8, 4.96, 24.87], [-4.78, 6.78, 24.05], [-5.84, 5.03, 22.6], [-4.8, 6.77, 21.45], [-3.74, 4.98, 21.71]], "relaxed_positions_A": [[-8.32, 1.38, 6.59], [-6.25, 0.01, 7.8], [-6.24, 2.75, 7.8], [-4.16, 4.14, 8.85], [-6.24, 1.38, 10.13], [-4.16, 11.04, 11.29], [-4.16, 2.76, 11.29], [-6.24, 4.14, 12.48], [-8.32, 1.38, 13.68], [-6.25, 0.01, 14.89], [-6.26, 2.75, 14.89], [-4.16, 4.13, 15.99], [-6.32, 1.39, 17.31], [-8.32, 0.01, 18.56], [-8.31, 2.72, 18.7], [-6.16, 4.23, 19.42], [-8.32, 6.9, 6.59], [-6.25, 5.53, 7.8], [-6.24, 8.27, 7.8], [-4.16, 9.66, 8.85], [-6.24, 6.9, 10.13], [-4.16, 5.52, 11.29], [-4.16, 8.28, 11.29], [-6.24, 9.66, 12.48], [-8.32, 6.9, 13.68], [-6.26, 5.51, 14.86], [-6.25, 8.29, 14.86], [-4.16, 9.67, 16.01], [-6.25, 6.89, 17.24], [-8.31, 5.51, 18.41], [-8.31, 8.24, 18.4], [-6.22, 9.59, 19.44], [-4.16, 1.38, 6.59], [-2.09, 0.01, 7.8], [-2.08, 2.75, 7.8], [-0.0, 4.14, 8.85], [-2.08, 1.38, 10.13], [-0.0, 11.04, 11.29], [0.0, 2.76, 11.29], [-2.08, 4.14, 12.48], [-4.16, 1.38, 13.68], [-2.07, 0.0, 14.88], [-2.07, 2.76, 14.88], [-12.47, 4.13, 16.07], [-2.07, 1.37, 17.29], [-4.22, 0.02, 18.38], [-4.21, 2.73, 18.36], [-2.15, 4.02, 19.39], [-4.16, 6.9, 6.59], [-2.09, 5.53, 7.8], [-2.08, 8.27, 7.8], [-0.0, 9.66, 8.85], [-2.08, 6.9, 10.13], [-0.0, 5.52, 11.29], [0.0, 8.28, 11.29], [-2.08, 9.66, 12.48], [-4.16, 6.9, 13.68], [-2.06, 5.52, 14.88], [-2.06, 8.29, 14.88], [-12.47, 9.68, 16.09], [-2.02, 6.91, 17.27], [-4.11, 5.57, 18.34], [-4.13, 8.25, 18.35], [-2.14, 9.77, 19.41], [-12.48, 1.38, 6.59], [-10.41, 0.01, 7.8], [-10.4, 2.75, 7.8], [-8.32, 4.14, 8.85], [-10.4, 1.38, 10.13], [-8.32, 11.04, 11.29], [-8.32, 2.76, 11.29], [-10.4, 4.14, 12.48], [-12.48, 1.38, 13.68], [-10.4, 0.01, 14.93], [-10.39, 2.75, 14.94], [-8.33, 4.12, 16.08], [-10.36, 1.38, 17.38], [0.02, 0.03, 18.51], [-12.47, 2.73, 18.46], [-10.38, 4.31, 19.55], [-12.48, 6.9, 6.59], [-10.41, 5.53, 7.8], [-10.4, 8.27, 7.8], [-8.32, 9.66, 8.85], [-10.4, 6.9, 10.13], [-8.32, 5.52, 11.29], [-8.32, 8.28, 11.29], [-10.4, 9.66, 12.48], [-12.48, 6.9, 13.68], [-10.4, 5.52, 14.88], [-10.41, 8.28, 14.89], [-8.33, 9.68, 16.06], [-10.41, 6.9, 17.28], [-12.48, 5.53, 18.44], [-12.48, 8.26, 18.47], [-10.35, 9.47, 19.53], [-2.64, 3.1, 31.8], [-1.61, 4.94, 30.86], [-0.58, 3.1, 30.17], [-1.62, 4.94, 28.67], [-0.59, 3.1, 27.89], [-2.68, 3.1, 27.13], [-0.6, 3.12, 25.65], [-2.69, 3.07, 24.92], [-1.69, 4.93, 24.25], [-2.67, 3.06, 22.68], [-1.63, 4.98, 22.08], [-0.63, 3.12, 21.66], [-8.88, 3.1, 31.8], [-7.85, 4.94, 30.86], [-6.82, 3.1, 30.17], [-7.86, 4.94, 28.67], [-6.83, 3.1, 27.89], [-8.92, 3.1, 27.13], [-6.82, 3.11, 25.61], [-8.91, 3.06, 24.91], [-7.88, 4.93, 24.05], [-8.91, 2.97, 22.6], [-7.94, 4.9, 21.78], [-6.86, 3.05, 21.99], [-12.0, 1.26, 31.8], [-10.97, 3.1, 30.86], [-9.94, 1.26, 30.17], [-10.98, 3.1, 28.67], [-9.95, 1.26, 27.89], [-12.04, 1.26, 27.13], [-9.96, 1.26, 25.67], [-12.07, 1.27, 24.95], [-11.03, 3.11, 24.25], [-12.15, 1.27, 22.71], [-11.05, 3.05, 22.1], [-10.09, 1.26, 21.37], [-2.64, 10.46, 31.8], [-1.61, 1.26, 30.86], [-0.58, 10.46, 30.17], [-1.62, 1.26, 28.67], [-0.59, 10.46, 27.89], [-2.68, 10.46, 27.13], [-0.6, 10.44, 25.65], [-2.68, 10.49, 24.92], [-1.67, 1.26, 24.06], [-2.67, 10.5, 22.69], [-1.63, 1.27, 21.55], [-0.64, 10.46, 21.72], [-5.76, 1.26, 31.8], [-4.73, 3.1, 30.86], [-3.7, 1.26, 30.17], [-4.74, 3.1, 28.67], [-3.71, 1.26, 27.89], [-5.8, 1.26, 27.13], [-3.73, 1.26, 25.64], [-5.82, 1.26, 24.91], [-4.79, 3.1, 24.08], [-5.75, 1.27, 22.53], [-4.72, 3.11, 21.84], [-3.71, 1.26, 21.43], [-8.88, 10.46, 31.8], [-7.85, 1.26, 30.86], [-6.82, 10.46, 30.17], [-7.86, 1.26, 28.67], [-6.83, 10.46, 27.89], [-8.92, 10.46, 27.13], [-6.82, 10.45, 25.62], [-8.91, 10.5, 24.92], [-7.87, 1.26, 24.0], [-8.93, 10.58, 22.61], [-7.94, 1.25, 21.54], [-6.86, 10.49, 22.22], [-12.0, 8.62, 31.8], [-10.97, 10.46, 30.86], [-9.94, 8.62, 30.17], [-10.98, 10.46, 28.67], [-9.95, 8.62, 27.89], [-12.04, 8.62, 27.13], [-9.93, 8.62, 25.63], [-12.06, 8.57, 24.96], [-11.03, 10.45, 24.28], [-12.07, 8.57, 22.7], [-11.06, 10.52, 22.13], [-10.0, 8.61, 22.58], [-2.64, 6.78, 31.8], [-1.61, 8.62, 30.86], [-0.58, 6.78, 30.17], [-1.62, 8.62, 28.67], [-0.59, 6.78, 27.89], [-2.68, 6.78, 27.13], [-0.62, 6.78, 25.67], [-2.73, 6.78, 24.94], [-1.68, 8.63, 24.22], [-2.76, 6.78, 22.67], [-1.64, 8.58, 22.04], [-0.66, 6.78, 21.42], [-5.76, 8.62, 31.8], [-4.73, 10.46, 30.86], [-3.7, 8.62, 30.17], [-4.74, 10.46, 28.67], [-3.71, 8.62, 27.89], [-5.8, 8.62, 27.13], [-3.73, 8.64, 25.64], [-5.81, 8.58, 24.89], [-4.79, 10.46, 24.1], [-5.82, 8.53, 22.61], [-4.71, 10.44, 21.89], [-3.73, 8.57, 21.61], [-8.88, 6.78, 31.8], [-7.85, 8.62, 30.86], [-6.82, 6.78, 30.17], [-7.86, 8.62, 28.67], [-6.83, 6.78, 27.89], [-8.92, 6.78, 27.13], [-6.85, 6.78, 25.62], [-8.91, 6.78, 24.9], [-7.89, 8.62, 24.05], [-8.87, 6.78, 22.5], [-7.94, 8.67, 21.8], [-6.92, 6.79, 21.34], [-12.0, 4.94, 31.8], [-10.97, 6.78, 30.86], [-9.94, 4.94, 30.17], [-10.98, 6.78, 28.67], [-9.95, 4.94, 27.89], [-12.04, 4.94, 27.13], [-9.93, 4.94, 25.63], [-12.06, 4.98, 24.95], [-11.02, 6.78, 24.04], [-12.05, 4.99, 22.69], [-11.03, 6.79, 21.75], [-9.99, 4.94, 22.66], [-5.76, 4.94, 31.8], [-4.73, 6.78, 30.86], [-3.7, 4.94, 30.17], [-4.74, 6.78, 28.67], [-3.71, 4.94, 27.89], [-5.8, 4.94, 27.13], [-3.73, 4.92, 25.64], [-5.8, 4.97, 24.89], [-4.79, 6.78, 24.03], [-5.84, 5.01, 22.62], [-4.82, 6.78, 21.5], [-3.74, 4.98, 21.66]], "largest_force_eV_per_A": 0.056}, "notes_on_the_results": {"warnings": ["The joined cell has rearranged, moving an atom of H in YH₂ by 1.6 Å, and another search could end elsewhere."]}, "run_times": ["structure search with the learned potential PET-MAD and D3 (240 atoms): 423 s on 16 vCPUs (AMD EPYC).", "r²SCAN+rVV10 relaxation of a slab in our DFT code, 3 runs (96 to 240 atoms): 95 to 692 s each on 16 vCPUs (AMD EPYC).", "r²SCAN+rVV10 single point of a slab in our DFT code (240 atoms): 361 s on 60 vCPUs (Intel Xeon).", "r²SCAN+rVV10 single point of a slab in our DFT code, 2 runs (96 to 144 atoms): 58 to 197 s each on 16 vCPUs (AMD EPYC)."]}